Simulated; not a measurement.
{"formula": "Tl3Ge2Br2Cl5", "space_group": "I4/mmm", "property": "relaxed structure and formation energy", "method": {"name": "r²SCAN+rVV10", "program": "our DFT code"}, "notes": ["A learned potential took the relaxation's first steps, and DFT finished it. No distortion of lower symmetry was looked for, except any that an order of spins or orbitals brings, so the crystal may be unstable against one.", "The values with spin–orbit coupling rest on a further run, with no atom moved. All the others leave it out. In our tests on six compounds, our DFT code and VASP differed by 0.01 eV per atom on average in the coupling's effect on the formation energy.", "The hull is built from a list of measured and predicted phases of these elements, in the same method. Most of those were relaxed by a learned potential and then loosely by DFT, which in a few left the potential's cell as it was.", "Without spin–orbit coupling, which lowers free atoms of Tl, Pb, Bi and Po, the cohesive energy is too high.", "A label such as Tl1 counts that element's sites, in the structure's order.", "Our list of phases has no other structure of this formula, so none was compared.", "Without spin–orbit coupling, the gap in r²SCAN+rVV10 of a halide of Tl or Pb is typically about 10% too narrow."], "caution": "Some of these results are doubtful; see the notes after them.", "structure": {"cell": {"a": 5.135, "c": 26.6}, "sites": [["Tl", "2a", 0, 0, 0], ["Tl", "4e", 0, 0, 0.1788], ["Ge", "4e", 0, 0, 0.4022], ["Br", "4e", 0, 0, 0.2984], ["Cl", "2b", 0, 0, 0.5], ["Cl", "8g", 0, 0.5, 0.0934]], "relaxed_in": "r²SCAN+rVV10", "before_relaxation": {"source": "a calculated one from the Alexandria database", "space_group": "I4/mmm", "cell": {"a": 5.248, "c": 27.221}, "sites": [["Tl", "2a", 0, 0, 0], ["Tl", "4e", 0, 0, 0.1803], ["Ge", "4e", 0, 0, 0.4024], ["Br", "4e", 0, 0, 0.3], ["Cl", "2b", 0, 0, 0.5], ["Cl", "8g", 0, 0.5, 0.0946]]}}, "values": {"formation_energy_eV_per_atom": -0.982, "energy_above_hull_meV_per_atom": 46, "cohesive_energy_eV_per_atom": 3.04, "band_gap_eV": 1.31, "gap_is_direct": true, "least_direct_gap_eV": 1.31, "density_g_per_cm3": 5.19, "volume_Å3_per_atom": 29.22, "magnetic_order": "none", "formation_energy_with_spin_orbit_eV_per_atom": -0.933, "band_gap_with_spin_orbit_eV": 1.24, "least_direct_gap_with_spin_orbit_eV": 1.24, "dimensions_of_bonding": 3, "is_polar": false, "nearest_neighbours_Å": {"Ge–Cl": 2.57, "Ge–Br": 2.76, "Tl–Br": 3.18, "Tl–Cl": 3.43}, "neighbours": {"Tl1": "12 Cl (8 at 3.57 and 4 at 3.63 Å) [TlCl₁₂ cuboctahedron]", "Tl2": "5 Br (1 at 3.18 and 4 at 3.68 Å)", "Ge": "5 Cl (4 at 2.57 and 1 at 2.60 Å) and 1 Br at 2.76 Å [GeCl₅Br octahedron]", "Br": "1 Ge at 2.76 Å and 5 Tl (1 at 3.18 and 4 at 3.68 Å)", "Cl1": "2 Ge at 2.60 Å (180° apart) and 4 Tl at 3.63 Å", "Cl2": "2 Ge at 2.57 Å (175° apart) and 4 Tl (2 at 3.43 and 2 at 3.57 Å)"}, "lowest_mixture_of_other_formulas": [{"formula": "TlGeCl3", "space_group": "P2_1/m", "share_of_atoms": 0.694, "formation_energy_eV_per_atom": -1.101, "structure_is_from": "Alexandria"}, {"formula": "TlBr", "space_group": "Pm-3m", "share_of_atoms": 0.167, "formation_energy_eV_per_atom": -0.954, "structure_is_from": "the Materials Project"}, {"formula": "TlGeBr3", "space_group": "P2_12_12_1", "share_of_atoms": 0.139, "formation_energy_eV_per_atom": -0.75, "structure_is_by_analogy": true}], "energy_above_that_mixture_meV_per_atom": 46}, "notes_on_the_results": {"notes": ["Through its 12 Cl, Tl1 shares faces with 4 Tl and 8 Ge, and corners with 4 Tl. Through its 5 Br, Tl2 shares edges with 8 Tl, and corners with 4 Tl (Tl–Br–Tl 161°) and 5 Ge. Through its 1 Br and 5 Cl, Ge shares faces with 4 Tl, and corners with 5 Tl and 5 Ge (Ge–Cl–Ge 175 to 180°).", "The strongest bonds, judged by their lengths, form layers, but the longer bonds between those add up to enough for the network to count as three-dimensional. They wouldn't if all were about 0.1 Å longer, so calling it three-dimensional says little about how firmly the layers hold.", "The formation energy is relative to hcp Tl, diamond Ge, solid Br₂ and Cl₂ molecules.", "No moments survive from a start with parallel spins.", "The band gap is direct, at the zone-boundary point k = (0.5, 0.5, 0). The valence bands are as high at the zone-boundary point k = (0.5, 0.5, 0.5), to within 0.01 eV. Here k is in the reciprocal axes of the conventional cell."], "on_the_method": {"known_error": "On compounds with a large volume per atom in our tests, it missed measured formation enthalpies by 0.06 eV per atom and volumes by 1.7% on average. Its competing phases and elements may have used any of our builds. Put on one zero, their energies agreed within 0.13 meV per atom in nine of ten, but about one magnetic run in fifty ended in another state."}}, "run_times": {"relaxation_and_ground_state": ["The learned potential PET-MAD, first guess at the structure, which DFT may not use (12 atoms): 10 s on 4 vCPUs (AMD EPYC).", "Our DFT code, r²SCAN+rVV10 single point, 2 runs (12 atoms, 25 k-points): 6 s and 14 s (spin-polarised) on 4 vCPUs (Intel Xeon).", "Our DFT code, r²SCAN+rVV10 relaxation (12 atoms, 25 k-points, 6 steps): 30 s on 4 vCPUs (Intel Xeon).", "Our DFT code, r²SCAN+rVV10 relaxation (12 atoms, 100 k-points, 3 steps): 9 s on 16 vCPUs (Intel Xeon).", "Our DFT code, r²SCAN+rVV10 single point with band energies, 2 runs (12 atoms, 25 k-points): 8 s (bands at 8 k-points) and 18 s (bands at 31 k-points) on 4 vCPUs (Intel Xeon).", "Our DFT code, r²SCAN+rVV10+SOC single point with band energies (12 atoms, 25 k-points, bands at 7 k-points): 11 s on 16 vCPUs (Intel Xeon).", "Together these used 11 vCPU-minutes."]}}